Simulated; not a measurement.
{"formula": "Sr3Pt2Ga3", "space_group": "Cmcm", "property": "orbital make-up of the electronic states", "method": {"name": "r²SCAN, with Löwdin's projections of the states", "program": "our DFT code", "known_error": "In our tests on 61 crystals, our DFT code and VASP agreed within 0.05 eV on a centre and 1 point on a share nine times in ten, but another choice of orbitals often changes a share by 10 to 60% of itself, and typically moves a centre by 0.1 eV, or by 0.3 for an early metal's d and 0.7 for a metal's p."}, "notes": ["Our DFT code projects the states on free atoms' orbitals, made orthogonal by Löwdin's method, and our own script averages over energy, so counts and shares are approximate.", "A shell's centre is the mean energy of the middle 80% of its filled states, over all its element's atoms, and its marks are the means around their 10% and 90% points. Its count includes its share of the bonds, so a formally empty shell has one too.", "Energies are from the Fermi level, and states are counted down to −12 eV, or −17 for Ga 4s and Ga 4p. A shell may have gaps between its marks, so its centre is a mean and needn't be a level. Weight in a distant band can pull a mark far out, and the centre too.", "Densities of states are of both spins, and are converged to about 5%, except beside narrow peaks and in dips. Those at the Fermi level are averaged over about 0.1 eV, so beside a steep edge they take in its tail.", "The rest of the states lies in shells that aren't named, such as most elements' outer s, or in no orbital, as between the atoms. Most metals' empty p shells aren't projected on, so their neighbours' counts and shares take in part of that weight.", "The empty d shell of Sr is projected on for the shares, and not for the counts.", "The d shell of Sr is wide enough to take in part of the neighbours' states, so its weight at the Fermi level can be too high.", "These states are calculated without spin–orbit coupling, which would split Pt 5d."], "structure": {"cell": {"a": 4.36, "b": 11.452, "c": 15.899}, "sites": [["Sr", "4c", 0, 0.1441, 0.25], ["Sr", "8f", 0, 0.4402, 0.1059], ["Pt", "8f", 0, 0.2725, 0.6088], ["Ga", "4c", 0, 0.844, 0.25], ["Ga", "8f", 0, 0.1676, 0.0381]], "relaxed_in": "r²SCAN", "starting_structure": "a calculated one from the Alexandria database"}, "values": {"filled_shells": {"Pt 5d": {"electrons_per_atom": 9.2, "centre_eV": -3.36, "lower_mark_eV": -4.5, "upper_mark_eV": -2.2}, "Ga 4s": {"electrons_per_atom": 1.5, "centre_eV": -6.12, "lower_mark_eV": -8.3, "upper_mark_eV": -1.8}, "Ga 4p": {"electrons_per_atom": 2.5, "centre_eV": -2.23, "lower_mark_eV": -5.1, "upper_mark_eV": -0.2}}, "states_at_the_fermi_level_per_eV_per_atom": 0.51, "mean_states_per_eV_per_atom_in_ranges_from_the_fermi_level": {"−1.5 to 0 eV": 0.47, "−0.3 to 0 eV": 0.61, "0 to 0.3 eV": 0.5, "0 to 1.5 eV": 0.51}, "shares_at_the_fermi_level_percent": {"Ga 4p": 51, "Sr 4d": 27, "Pt 5d": 11, "Ga 4s": 3, "the rest": 8}, "states_at_the_fermi_level_per_eV_per_atom_of_its_element": {"Sr 4d": 0.37, "Pt 5d": 0.23, "Ga 4s": 0.038, "Ga 4p": 0.69}}, "ground_state": {"method": "r²SCAN", "program": "our DFT code", "energy_above_hull_meV_per_atom": 27, "magnetic_order": "none"}, "notes_on_the_results": {"notes": ["Within 1.5 eV of the Fermi level the density of states, per eV and atom and averaged over about 0.1 eV, is highest (0.73) at +0.40 eV. It stays above half of that from −0.93 to +1.08 eV. Within 1.5 eV of the Fermi level it is lowest (0.33) at the lower end of that range."]}, "run_times": {"this_property": ["Our DFT code, r²SCAN single point with density of states, 2 runs (16 atoms, 243 k-points, 1,280-point k-mesh for the density of states): 86 s to 1.8 min each on 16 vCPUs (AMD EPYC).", "Of these, the runs added for the analysis of the shells (methods run: r²SCAN) used 23 vCPU-minutes.", "Of these, the runs added for the analysis of the Fermi level (methods run: r²SCAN) used 28 vCPU-minutes.", "A calculation may also rest on runs that weren't added for it."]}}